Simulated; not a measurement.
{"formula": "C15H22O2", "space_group": "P2_1", "property": "effective masses", "method": {"name": "r²SCAN+rVV10 without spin–orbit coupling or phonons, as the bare bands' conductivity masses, averaged over each edge's carriers at 300 K", "program": "The DFT code and BoltzTraP2 26.3.1"}, "notes": ["A carrier's mass is the harmonic mean over directions.", "The distance to the next band is the least at one k-point, among the states within 0.1 eV of the edge.", "Values are capped at 50 mₑ. A heavier mass is only rough, and the interpolation's noise can make it far too light.", "Coordinates of k are in the reciprocal axes of the conventional cell.", "The remaining notes are on the crystal's structure and ground state.", "In a crystal of molecules, the gap in r²SCAN+rVV10 was typically 35 to 45% narrower than by G₀W₀ in our tests."], "values": {"electron_mass_mₑ": 8.1, "electron_masses_by_direction_mₑ": {"along b": 2.7, "at 5° from a": "over 50", "at 5° from the normal to the ab plane": "over 50"}, "electron_density_of_states_mass_mₑ": 8.9, "effective_density_of_conduction_states_at_300_K_per_cm3": 6.7e+20, "conduction_bottom_at": "Γ", "distance_to_the_next_conduction_band_eV": 0.16, "hole_mass_mₑ": 14, "hole_masses_by_direction_mₑ": {"along b": 4.8, "at 11° from [10−1]": "over 50", "at 12° from [101]": "over 50"}, "hole_density_of_states_mass_mₑ": 16, "effective_density_of_valence_states_at_300_K_per_cm3": 1.6e+21, "valence_top_at": "zone-boundary point k = (0.5, 0.5, −0.5)", "distance_to_the_next_valence_band_eV": 0.0}, "structure": {"cell": {"a": 8.366, "b": 6.346, "c": 12.389, "beta": 109.18}, "sites": [["C", "2a", 0.0347, 0.0014, 0.4365], ["C", "2a", 0.0445, 0.5701, 0.6868], ["C", "2a", 0.069, 0.1729, 0.1558], ["C", "2a", 0.0798, 0.7978, 0.2083], ["C", "2a", 0.0905, 0.0228, 0.2559], ["C", "2a", 0.1894, 0.7653, 0.1361], ["C", "2a", 0.191, 0.1377, 0.091], ["C", "2a", 0.2188, 0.9503, 0.4575], ["C", "2a", 0.228, 0.5, 0.7493], ["C", "2a", 0.2436, 0.9196, 0.0819], ["C", "2a", 0.2608, 0.0472, 0.3567], ["C", "2a", 0.2697, 0.2788, 0.7174], ["C", "2a", 0.321, 0.2747, 0.3827], ["C", "2a", 0.3541, 0.6557, 0.7291], ["C", "2a", 0.3503, 0.879, 0.0082], ["H", "2a", 0.0507, 0.2632, 0.8454], ["H", "2a", 0.0573, 0.6465, 0.9068], ["H", "2a", 0.046, 0.7429, 0.6781], ["H", "2a", 0.0738, 0.3382, 0.1813], ["H", "2a", 0.1112, 0.6808, 0.2771], ["H", "2a", 0.176, 0.1608, 0.7197], ["H", "2a", 0.2228, 0.6034, 0.1233], ["H", "2a", 0.2267, 0.372, 0.4028], ["H", "2a", 0.2252, 0.7776, 0.4572], ["H", "2a", 0.244, 0.5004, 0.8409], ["H", "2a", 0.2754, 0.2804, 0.6307], ["H", "2a", 0.2992, 0.0019, 0.5418], ["H", "2a", 0.2894, 0.9406, 0.9219], ["H", "2a", 0.3325, 0.8165, 0.7527], ["H", "2a", 0.3436, 0.6553, 0.639], ["H", "2a", 0.3517, 0.3469, 0.3118], ["H", "2a", 0.36, 0.9571, 0.3378], ["H", "2a", 0.3931, 0.2289, 0.7755], ["H", "2a", 0.3733, 0.7108, 0.0033], ["H", "2a", 0.4358, 0.2782, 0.4573], ["H", "2a", 0.4834, 0.6116, 0.7788], ["H", "2a", 0.4725, 0.9587, 0.0409], ["O", "2a", 0.0369, 0.4927, 0.4927], ["O", "2a", 0.2378, 0.2835, 0.0433]], "relaxed_in": "r²SCAN+rVV10", "starting_structure": "a measured one from the Crystallography Open Database"}, "ground_state": {"method": "r²SCAN+rVV10", "program": "dft", "energy_above_hull_meV_per_atom": 118, "magnetic_order": "none"}, "notes_on_the_results": {"notes": ["Electrons, whose edge lies at Γ: 2.72 mₑ along b, 640 at 5° from a and 1200 at 5° from the normal to the ab plane, with a harmonic mean of 8.10. Their density-of-states mass, with all bands and valleys, is 8.90 mₑ. At the edge's own wavevector, the next band lies 0.24 eV higher. Among the states within 0.1 eV of the edge, that vertical distance falls to about 0.16 eV.", "Holes, whose edge lies at the zone-boundary point k = (0.5, 0.5, −0.5): 4.79 mₑ along b, 430 at 11° from [10−1] and 1800 at 12° from [101], with a harmonic mean of 14.2. Their density-of-states mass, with all bands and valleys, is 15.8 mₑ. Two bands meet at the edge, to within 5 meV.", "The remaining notes are on the crystal's structure and ground state.", "Its volume ends 6% smaller than in the measured structure from which it began. The calculation leaves out thermal and zero-point expansion."], "on_the_method": {"known_error": "We have no test on crystals of molecules or on bands as narrow as its electrons' and holes', whose masses depend strongly on the functional, and whose real carriers often hop as small polarons."}}, "run_times": {"this_property": ["r²SCAN+rVV10 single point with band energies, 5 runs (78 atoms, 18 k-points): from 7 s (bands at 2 k-points) to 3.1 min (bands at 320 k-points) on 16 vCPUs, summing to 6.3 min.", "BoltzTraP2, band interpolation and Boltzmann transport (78 atoms, 6 bands, 152 irreducible k-points): 3 s on 4 vCPUs (AMD EPYC).", "Together these used 1.7 vCPU-hours."]}}